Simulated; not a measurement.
{"formula": "Ga2O3", "space_group": "C2/m", "property": "point defect", "of": {"defect": "In on Ga's site", "site": ["Ga", "4i", 0.3413, 0, 0.1855]}, "method": {"name": "r²SCAN supercell at one k-point, searched from several starting structures in PBEsol, corrected for its size, and set against HSE06's band edges, with the energies of the states that are stable or nearly so from a larger supercell of 160 atoms", "program": "VASP 6.6.1, with our DFT code for the band edges and the permittivity, and pydefect 0.10.1 for the correction", "known_error": "This sort of defect wasn't checked systematically, but donors' levels deeper than 0.1 eV were 0.4 eV from measured ones on average, and anion vacancies' 0.6 eV; formation energies were 0.5 eV off for Schottky and Frenkel pairs, nearly all in halides, and a like calculation of neutral oxygen vacancies was 0.8 eV off; those tests had no larger supercell."}, "notes": ["O₂ is taken as no richer than at 1000 K and 1 bar, and all else is at 0 K.", "An electron that might trap itself beside it wasn't sought. Only the nearest neighbours are listed, so longer bonds may be left out. An element's sites are numbered in the order in which the structure lists them. HSE06 often makes so wide a gap too narrow, by a few tenths of an eV or, in the widest, by over 2 eV, so levels may lie further from one edge or both than is given, and one just inside the true gap may be missed. The edges' error also passes into the formation energies of charged states, and of those with a shallow or localised carrier.", "The remaining notes are on the crystal's structure and ground state.", "The gap in r²SCAN is typically 20 to 30% too narrow, by our tests."], "caution": "Some of these results are doubtful; see the notes after them.", "values": {"host_band_gap_eV": 4.18, "stable_charges": [0], "transition_levels": [], "formation_energy_with_fermi_level_at_valence_band_top_eV": {"0": 0.41}, "formation_energy_with_fermi_level_in_mid_gap_eV": 0.41, "growth_for_these_energies": {"favours_the_defect": "most", "chemical_potentials_from_elements_at_0_K_eV": {"In": 0.0, "Ga": -0.58}, "in_equilibrium_with": ["solid InGaO₃ from the Materials Project"]}}, "structure": {"cell": {"a": 12.255, "b": 3.039, "c": 5.808, "beta": 103.81}, "sites": [["Ga", "4i", 0.0905, 0, 0.2948], ["Ga", "4i", 0.3413, 0, 0.1855], ["O", "4i", 0.1642, 0, 0.6092], ["O", "4i", 0.1733, 0, 0.0635], ["O", "4i", 0.4963, 0, 0.7562]], "relaxed_in": "r²SCAN", "starting_structure": "a measured one from the Crystallography Open Database"}, "ground_state": {"method": "r²SCAN", "program": "our DFT code", "energy_above_hull_meV_per_atom": 0, "magnetic_order": "none"}, "notes_on_the_results": {"notes": ["Charges from +2 to −2 were calculated, in a supercell of 80 atoms whose images lie 9.5 Å apart. There, at one mean-value k-point, away from Γ, VASP relaxed 57 defect structures with PBEsol, and then, with r²SCAN, the best at each charge that the defect held. A relaxation stops, often at its first step in the second functional, once it is predicted to gain under 4 meV more in the first or 8 meV in the second, and that gain is counted. One that runs out of steps may have up to 50 meV left. The size correction (after Kumagai and Oba) uses a static permittivity of 10.0 to 12.4 by axis. Each of two sites of Ga had its own search through the charges. The numbers here are for the site Ga2, on which the defect costs least in r²SCAN, to within 0.1 eV, in mid-gap.", "Aligned by the mean electrostatic potential, HSE06's valence-band top lies 0.85 eV below r²SCAN's, and its conduction-band bottom 0.33 eV above r²SCAN's, whose gap is 3.00 eV with the supercell's settings. Unless it is said below, a deep level stays put while those edges move, so its depth changes by that edge's shift.", "With r²SCAN, VASP also relaxed the states that are stable or nearly so in a larger supercell, of 160 atoms whose images lie 12.2 Å apart, and corrected them likewise. That changed their energies by −0.01 eV at +1 with the hole trapped and −0.02 eV at 0. The results include those changes, while the structures, the relaxation that follows a capture and any other state's energy are the first cell's. Counting from the valence-band top, the first cell alone gave (+1/0) at 0.66 eV. Not all of that is settled.", "At a charge of 0, it has 6 O at 2.07 to 2.19 Å, where Ga had 6 O at 1.94 to 2.08 Å. At a charge of +1 the defect has the localised hole. It is shared by two O, which close from 2.80 to 2.40 Å and hold 44% and 40% of its orbital.", "The following capture's numbers are only for information, and aren't settled, since the energy of one of its two charges isn't. At a charge of +1 the defect can capture an electron from the conduction-band bottom, which frees 3.53 eV. The atoms then move, by 2.1 amu^½ Å in mass-weighted distance, and give 1.12 eV to phonons, so the emission peaks at 2.40 eV. Of that relaxation, 0.33 eV is the correction for the cell's size, mostly for the ions' polarisation beyond it. The motion and its forces are only those within the cell. By the forces that set off that motion, the phonons' mean energy is 57 meV, and so the Huang–Rhys factor is 20. That makes the band 0.59 eV wide at half its height in the cold, and 0.66 eV at 300 K. The two states' parabolas cross 1.3 eV up, which is the classical barrier to capture without light. Any error in HSE06's gap passes into these energies.", "The levels on the other site are only for information, and are from r²SCAN's energies in the first supercell, counted from HSE06's valence-band top. On Ga1 it costs 0.61 eV more in mid-gap, and has (+1/0) at 0.79 eV.", "A hole traps itself beside it by 0.65 eV, and in the perfect crystal by 0.68 eV, so the defect hardly binds it, and the energy and levels at a charge of +1 aren't counted.", "These numbers aren't settled, and are only for information. With the Fermi level at the valence-band top, the formation energy came out at 1.07 eV at a charge of +2 and −0.24 eV at +1. A localised carrier's energy is from an orbital of the distorted cell without it, and moves with its band edge from r²SCAN to HSE06. Counted from the valence-band top, the runs put the level (+1/0) at 0.65 eV."]}, "run_times": {"this_property": ["Our DFT code, r²SCAN single point (10 atoms, 96 k-points): 14 s on 4 vCPUs (Intel Xeon).", "Our DFT code, HSE06 single point with band energies (10 atoms, 72 k-points, bands at 5 k-points): 32 s on 16 vCPUs (Intel Xeon).", "Our DFT code, r²SCAN single point with band energies (10 atoms, 200 k-points, bands at 4 k-points): 5 s on 4 vCPUs (Intel Xeon).", "Our DFT code, r²SCAN DFPT Γ-point phonons, permittivity and Born charges with their ground state (10 atoms, 96 k-points, 96-point k-mesh for the density and further k-points of its own for the field's response): 20 s on 16 vCPUs (Intel Xeon).", "pydefect, finite-size charge corrections, 64 runs: 2 to 4 s each on 4 vCPUs, summing to 2.6 min.", "Its runs, timed or not, include those on the perfect crystal, and any on an element, but not those behind its hull of competing phases."]}}